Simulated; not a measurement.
{"material": "amorphous Si₀.₈Hf₀.₂O₂ on InAs", "family": "amorphous insulators on silicon, germanium and other cubic channels", "design": {"channel": "InAs", "host": "Si", "guest": "Hf", "share": 0.2, "nitrogen": 0}, "what": "one periodic stack of amorphous Si₀.₈Hf₀.₂O₂ and InAs(001), with two interfaces", "formula": "Hf11In48As40O122Si44", "method": "A stack is periodic, with two abrupt interfaces on InAs(001), and has no native oxide, interlayer, hydrogen or fixed charge. Both of the channel's faces end in In. The insulator has just enough extra anions to take the electrons of the faces' cut bonds. The insulator was melted and quenched between the faces by the learned potential PET-MAD, with every mass set to 25 u, under restraints that keep the channel whole, its back bonds free of anions, the anions apart and the film unpolarised. Then r²SCAN relaxed it for up to about eight steps at one k-point, with the channel's inner planes held, and lined up the two sides by the potentials at their atoms. The insulator's edges are medians over 6 cells of the glass alone, which PET-MAD quenched and r²SCAN relaxed. They are from PBE0 with 1/ε∞ of exact exchange, in one snapshot of PET-MAD's zero-point and 300 K vibrations. The channel's edges are HSE06's at r²SCAN's lattice, with the valence edge raised as spin–orbit coupling raises r²SCAN's. The code is our DFT code, but for the channel's lattice and spin–orbit shift and the glass's ε∞, which are VASP's.", "check_against_measurements": {"summary": "This method failed its check, against internal photoemission from one group on 12 channels and photoemission from seven groups on silicon. Between channels, a change in the insulator's conduction edge over the channel's valence edge was 0.68 eV off (root mean square), where 0.5 was allowed and predicting no change gives 0.70. A change of insulator was 0.69 eV off for electrons, against 0.64, and 0.87 for holes, against 0.92. Without silica, both were about twice as far off as predicting no change. Against internal photoemission, the conduction edges of insulators other than silica lay 0.5 eV too low on silicon, on average, and 0.5 eV too high on germanium. Barriers for holes were 0.7 eV too high on average, and Al₂O₃'s and HfO₂'s on silicon 0.9 to 2.3 eV too high. Nine of the alloy channels weren't compared, SiGe among them. The channel's gap, which the barrier for electrons subtracts, is unchecked, as are the density, the permittivity and the bonds.", "properties": {}}, "caveats": ["The potential feels no long-range field, and it sets where the ions near the interface end up, and so the interface's dipole. Melting eight pairs again in r²SCAN moved their mean barriers by up to 0.7 eV, and the standard errors leave that out.", "A stack has a gap if r²SCAN gives it over 0.3 eV at its one k-point. The others are averaged in, and the mean is unsound if they are the majority.", "By our own rule, a cell is partly crystallised if its cations' strongest Bragg peak is over half a perfect crystal's. Glassy ones have 0.15 to 0.4 of it, and some lie between.", "The hybrid's gaps of these glasses can miss those of real films by about 2 eV either way. Silica's is 9.9 eV against a measured 8.9 (Afanas'ev and Stesmans, 2000)."], "this_stack": {"electron_barrier_ev": 5.18, "hole_barrier_ev": 3.541, "r2scan_gap_at_one_k_point_ev": 1.324}, "mean_of_all_stacks": {"electron_barrier_ev": 4.952, "hole_barrier_ev": 3.768, "percent_with_a_gap": 100.0}, "partly_crystallised": false, "strongest_bragg_peak_of_the_cations": 0.189, "mean_atom_of_the_channel_faces": {"bonds_to_insulator_anions": 2.188, "bonds_to_insulator_cations": 0.188, "bonds_along_the_face": 0.0, "share_with_under_four_bonds": 0.0}, "largest_force_left_ev_angstrom": 0.113, "quench_ps": 13.8, "structure_from_learned_potential": {"lattice_angstrom": [[12.219, 0.0, 0.0], [0.0, 12.219, 0.0], [0.0, 0.0, 33.963]], "sites_fractional": [["In", 0.0405, 0.0444, 0.4486], ["In", 0.2632, 0.2592, 0.4302], ["In", 0.0039, 0.4967, 0.4496], ["In", 0.2415, 0.7401, 0.4521], ["In", 0.5109, 0.0244, 0.4455], ["In", 0.7598, 0.2871, 0.4583], ["In", 0.4901, 0.4881, 0.4407], ["In", 0.7309, 0.735, 0.4443], ["As", 0.12, 0.384, 0.3994], ["As", 0.3794, 0.1162, 0.3946], ["As", 0.1271, 0.8791, 0.4075], ["As", 0.3665, 0.6275, 0.403], ["As", 0.6357, 0.3745, 0.4028], ["As", 0.8746, 0.1405, 0.4125], ["As", 0.6382, 0.8908, 0.4034], ["As", 0.8796, 0.6247, 0.4061], ["In", 0.9947, 0.2487, 0.3594], ["In", 0.2446, 0.9907, 0.357], ["In", 0.0031, 0.7545, 0.3607], ["In", 0.2515, 0.5055, 0.3569], ["In", 0.5064, 0.2529, 0.3577], ["In", 0.7624, 0.011, 0.3599], ["In", 0.5046, 0.7558, 0.3621], ["In", 0.7545, 0.5043, 0.3586], ["As", 0.125, 0.125, 0.3148], ["As", 0.375, 0.375, 0.3148], ["As", 0.125, 0.625, 0.3148], ["As", 0.375, 0.875, 0.3148], ["As", 0.625, 0.125, 0.3148], ["As", 0.875, 0.375, 0.3148], ["As", 0.625, 0.625, 0.3148], ["As", 0.875, 0.875, 0.3148], ["In", 0.0, 0.0, 0.2698], ["In", 0.25, 0.25, 0.2698], ["In", 0.0, 0.5, 0.2698], ["In", 0.25, 0.75, 0.2698], ["In", 0.5, 0.0, 0.2698], ["In", 0.75, 0.25, 0.2698], ["In", 0.5, 0.5, 0.2698], ["In", 0.75, 0.75, 0.2698], ["As", 0.125, 0.375, 0.2249], ["As", 0.375, 0.125, 0.2249], ["As", 0.125, 0.875, 0.2249], ["As", 0.375, 0.625, 0.2249], ["As", 0.625, 0.375, 0.2249], ["As", 0.875, 0.125, 0.2249], ["As", 0.625, 0.875, 0.2249], ["As", 0.875, 0.625, 0.2249], ["In", 0.0, 0.25, 0.1799], ["In", 0.25, 0.0, 0.1799], ["In", 0.0, 0.75, 0.1799], ["In", 0.25, 0.5, 0.1799], ["In", 0.5, 0.25, 0.1799], ["In", 0.75, 0.0, 0.1799], ["In", 0.5, 0.75, 0.1799], ["In", 0.75, 0.5, 0.1799], ["As", 0.125, 0.125, 0.1349], ["As", 0.375, 0.375, 0.1349], ["As", 0.125, 0.625, 0.1349], ["As", 0.375, 0.875, 0.1349], ["As", 0.625, 0.125, 0.1349], ["As", 0.875, 0.375, 0.1349], ["As", 0.625, 0.625, 0.1349], ["As", 0.875, 0.875, 0.1349], ["In", 0.9987, 0.0014, 0.09], ["In", 0.2561, 0.2475, 0.0919], ["In", 0.9999, 0.5011, 0.092], ["In", 0.2512, 0.7559, 0.0875], ["In", 0.4976, 0.9972, 0.0887], ["In", 0.7488, 0.2501, 0.0911], ["In", 0.5051, 0.4986, 0.0893], ["In", 0.7482, 0.7512, 0.0899], ["As", 0.1318, 0.3775, 0.0488], ["As", 0.3719, 0.1282, 0.0445], ["As", 0.1239, 0.887, 0.0412], ["As", 0.3892, 0.6324, 0.0439], ["As", 0.6313, 0.3736, 0.0453], ["As", 0.8631, 0.1171, 0.0467], ["As", 0.6235, 0.8705, 0.0434], ["As", 0.8772, 0.6235, 0.0472], ["In", 0.9979, 0.2464, 0.0122], ["In", 0.2263, 0.0365, 0.9963], ["In", 0.997, 0.749, 0.0024], ["In", 0.2343, 0.5267, 0.008], ["In", 0.5103, 0.2401, 0.0002], ["In", 0.7136, 0.0215, 0.9979], ["In", 0.5252, 0.7367, 0.992], ["In", 0.786, 0.4697, 0.0037], ["O", 0.7657, 0.2421, 0.6188], ["O", 0.9362, 0.3992, 0.6321], ["O", 0.1581, 0.2282, 0.8326], ["O", 0.4767, 0.546, 0.6823], ["Si", 0.701, 0.1326, 0.7354], ["O", 0.0213, 0.5002, 0.5151], ["O", 0.0831, 0.1262, 0.9744], ["Si", 0.3558, 0.1599, 0.6315], ["O", 0.5927, 0.3584, 0.6433], ["O", 0.8087, 0.6156, 0.7891], ["Si", 0.4151, 0.9412, 0.7823], ["Si", 0.359, 0.609, 0.768], ["O", 0.4529, 0.352, 0.9612], ["O", 0.2421, 0.1459, 0.6546], ["O", 0.6238, 0.4367, 0.5746], ["Si", 0.9254, 0.4121, 0.5296], ["O", 0.5979, 0.7218, 0.8085], ["O", 0.1614, 0.8003, 0.8224], ["Si", 0.833, 0.133, 0.887], ["O", 0.3608, 0.9222, 0.8943], ["O", 0.8875, 0.3978, 0.9046], ["Si", 0.984, 0.4018, 0.9364], ["Si", 0.0763, 0.3087, 0.8096], ["O", 0.2374, 0.52, 0.5363], ["O", 0.3643, 0.8233, 0.6025], ["O", 0.4016, 0.3332, 0.4593], ["Si", 0.0754, 0.9937, 0.5427], ["Si", 0.2779, 0.7686, 0.6313], ["O", 0.7391, 0.5168, 0.9502], ["O", 0.0858, 0.7237, 0.8901], ["O", 0.7034, 0.037, 0.6508], ["Hf", 0.971, 0.4494, 0.6909], ["Si", 0.5259, 0.4786, 0.7232], ["Hf", 0.6976, 0.561, 0.8285], ["Si", 0.8412, 0.8965, 0.8518], ["Si", 0.5908, 0.6475, 0.499], ["Hf", 0.7665, 0.4035, 0.6092], ["O", 0.5533, 0.6624, 0.6094], ["O", 0.3818, 0.6921, 0.7314], ["O", 0.4961, 0.0976, 0.9075], ["O", 0.9905, 0.7972, 0.5924], ["Si", 0.4253, 0.8306, 0.5114], ["O", 0.7227, 0.7761, 0.7243], ["O", 0.5585, 0.8867, 0.6114], ["O", 0.6087, 0.1767, 0.765], ["Si", 0.138, 0.9108, 0.6805], ["Si", 0.5949, 0.3992, 0.53], ["O", 0.5755, 0.4584, 0.8228], ["O", 0.9883, 0.2448, 0.7824], ["O", 0.3908, 0.6662, 0.8089], ["O", 0.4185, 0.4287, 0.8736], ["Si", 0.1332, 0.4947, 0.7554], ["O", 0.5034, 0.7232, 0.5214], ["O", 0.708, 0.1342, 0.9017], ["O", 0.1087, 0.104, 0.8945], ["O", 0.3005, 0.7179, 0.9179], ["O", 0.7966, 0.4374, 0.8369], ["O", 0.7041, 0.7651, 0.652], ["O", 0.0651, 0.2954, 0.9308], ["O", 0.8955, 0.1226, 0.666], ["O", 0.4857, 0.3215, 0.5286], ["O", 0.914, 0.7629, 0.9513], ["Hf", 0.5304, 0.5053, 0.6204], ["Si", 0.9957, 0.8522, 0.738], ["Si", 0.0536, 0.7579, 0.8465], ["O", 0.6438, 0.5367, 0.7265], ["Si", 0.0458, 0.1637, 0.9298], ["Hf", 0.6609, 0.8502, 0.7704], ["O", 0.7819, 0.9355, 0.9543], ["O", 0.8334, 0.4602, 0.5586], ["O", 0.1499, 0.8884, 0.5553], ["O", 0.6962, 0.0002, 0.7318], ["O", 0.8607, 0.9036, 0.6347], ["O", 0.0678, 0.9583, 0.6414], ["O", 0.7168, 0.5288, 0.6427], ["Si", 0.9377, 0.636, 0.7847], ["O", 0.3528, 0.1564, 0.5021], ["O", 0.3116, 0.1212, 0.872], ["Si", 0.5198, 0.1602, 0.8005], ["O", 0.2501, 0.8628, 0.663], ["Si", 0.5565, 0.2724, 0.6767], ["Si", 0.4194, 0.672, 0.687], ["Si", 0.9279, 0.253, 0.7403], ["O", 0.0902, 0.6877, 0.5362], ["O", 0.0009, 0.6497, 0.8262], ["O", 0.3028, 0.784, 0.5047], ["O", 0.6965, 0.7318, 0.9486], ["O", 0.633, 0.1517, 0.9797], ["O", 0.1705, 0.016, 0.8271], ["O", 0.948, 0.7452, 0.7589], ["Si", 0.9691, 0.9175, 0.6112], ["O", 0.4756, 0.739, 0.877], ["O", 0.678, 0.606, 0.8833], ["O", 0.9795, 0.0075, 0.5759], ["O", 0.8965, 0.3765, 0.4834], ["O", 0.7156, 0.6886, 0.5029], ["O", 0.1814, 0.7193, 0.6051], ["Si", 0.5075, 0.3654, 0.8461], ["O", 0.0542, 0.2161, 0.6181], ["O", 0.8251, 0.169, 0.7441], ["O", 0.964, 0.8541, 0.8434], ["O", 0.2798, 0.5131, 0.9478], ["O", 0.2875, 0.9138, 0.7727], ["Si", 0.4407, 0.9284, 0.5931], ["O", 0.8566, 0.0233, 0.863], ["Hf", 0.7388, 0.6297, 0.691], ["O", 0.1378, 0.0201, 0.7054], ["O", 0.2313, 0.5771, 0.7668], ["O", 0.4271, 0.0735, 0.787], ["O", 0.4657, 0.2766, 0.813], ["O", 0.4437, 0.9246, 0.5452], ["O", 0.4646, 0.8309, 0.95], ["O", 0.1396, 0.6632, 0.9851], ["O", 0.5513, 0.1703, 0.4738], ["O", 0.876, 0.371, 0.7274], ["Si", 0.0299, 0.3342, 0.6024], ["O", 0.9255, 0.3807, 0.9802], ["O", 0.7638, 0.8883, 0.8131], ["O", 0.6918, 0.334, 0.5098], ["O", 0.3422, 0.2546, 0.5987], ["O", 0.9001, 0.9195, 0.717], ["O", 0.5601, 0.5137, 0.5062], ["O", 0.4635, 0.8841, 0.4703], ["O", 0.2182, 0.302, 0.5269], ["O", 0.4378, 0.5049, 0.7574], ["O", 0.0157, 0.9766, 0.5012], ["O", 0.3147, 0.0711, 0.9486], ["Si", 0.1876, 0.1176, 0.8559], ["Si", 0.4788, 0.7491, 0.8297], ["Si", 0.5804, 0.7719, 0.6337], ["Si", 0.1723, 0.9137, 0.7974], ["O", 0.7941, 0.8247, 0.8884], ["Si", 0.3714, 0.0502, 0.9069], ["O", 0.4001, 0.044, 0.6104], ["O", 0.5229, 0.3491, 0.7144], ["O", 0.0266, 0.2475, 0.7073], ["O", 0.5757, 0.6446, 0.4504], ["Hf", 0.0775, 0.1351, 0.6681], ["O", 0.0063, 0.3803, 0.8406], ["O", 0.0084, 0.5402, 0.7624], ["O", 0.1644, 0.0928, 0.542], ["O", 0.1435, 0.6017, 0.4693], ["O", 0.3963, 0.4795, 0.5952], ["O", 0.5869, 0.1106, 0.8377], ["O", 0.1617, 0.1637, 0.4688], ["Si", 0.6674, 0.6095, 0.9304], ["O", 0.151, 0.387, 0.7821], ["Hf", 0.163, 0.6335, 0.9284], ["O", 0.538, 0.5937, 0.9458], ["Si", 0.7752, 0.1456, 0.6509], ["Hf", 0.427, 0.474, 0.9293], ["O", 0.0559, 0.5089, 0.9323], ["O", 0.9151, 0.1423, 0.925], ["O", 0.6734, 0.2028, 0.6917], ["O", 0.5767, 0.2912, 0.8781], ["O", 0.5062, 0.7642, 0.6745], ["Hf", 0.7709, 0.9111, 0.6819], ["O", 0.1361, 0.412, 0.6031], ["O", 0.8547, 0.2339, 0.8571], ["O", 0.0784, 0.8107, 0.7029], ["Si", 0.884, 0.3635, 0.8589], ["Si", 0.399, 0.8025, 0.9104], ["Hf", 0.2738, 0.3891, 0.5739], ["O", 0.3234, 0.6639, 0.6553], ["O", 0.5106, 0.8962, 0.7536], ["Si", 0.1354, 0.5767, 0.5173], ["Si", 0.4515, 0.2426, 0.4918], ["O", 0.4597, 0.1931, 0.6624], ["O", 0.0657, 0.9215, 0.7697], ["O", 0.8904, 0.5872, 0.6909], ["Si", 0.8008, 0.8171, 0.9365], ["O", 0.4472, 0.8764, 0.8226], ["Si", 0.1057, 0.772, 0.5714], ["Si", 0.5905, 0.1587, 0.8827], ["O", 0.9829, 0.3206, 0.5572], ["O", 0.1242, 0.4688, 0.7086], ["Si", 0.2215, 0.1783, 0.5129]]}, "structure_after_r2scan": {"lattice_angstrom": [[12.219, 0.0, 0.0], [0.0, 12.219, 0.0], [0.0, 0.0, 33.963]], "sites_fractional": [["In", 0.0355, 0.0398, 0.4486], ["In", 0.2585, 0.2552, 0.4314], ["In", 0.9993, 0.4892, 0.4509], ["In", 0.237, 0.734, 0.4541], ["In", 0.5004, 0.0162, 0.4482], ["In", 0.7537, 0.2805, 0.4596], ["In", 0.4859, 0.4832, 0.4411], ["In", 0.7316, 0.727, 0.4459], ["As", 0.1169, 0.3804, 0.4001], ["As", 0.3766, 0.1134, 0.3956], ["As", 0.125, 0.8749, 0.4087], ["As", 0.363, 0.6249, 0.4041], ["As", 0.6325, 0.3703, 0.4033], ["As", 0.8703, 0.1367, 0.4126], ["As", 0.6339, 0.8858, 0.4069], ["As", 0.8793, 0.6201, 0.4065], ["In", 0.992, 0.2452, 0.3598], ["In", 0.2421, 0.9882, 0.3578], ["In", 0.0017, 0.7526, 0.361], ["In", 0.2488, 0.5028, 0.3576], ["In", 0.5034, 0.2498, 0.3582], ["In", 0.7567, 0.0056, 0.3612], ["In", 0.5022, 0.7534, 0.3633], ["In", 0.7514, 0.5012, 0.3592], ["As", 0.125, 0.125, 0.3148], ["As", 0.375, 0.375, 0.3148], ["As", 0.125, 0.625, 0.3148], ["As", 0.375, 0.875, 0.3148], ["As", 0.625, 0.125, 0.3148], ["As", 0.875, 0.375, 0.3148], ["As", 0.625, 0.625, 0.3148], ["As", 0.875, 0.875, 0.3148], ["In", 0.0, 0.0, 0.2698], ["In", 0.25, 0.25, 0.2698], ["In", 0.0, 0.5, 0.2698], ["In", 0.25, 0.75, 0.2698], ["In", 0.5, 0.0, 0.2698], ["In", 0.75, 0.25, 0.2698], ["In", 0.5, 0.5, 0.2698], ["In", 0.75, 0.75, 0.2698], ["As", 0.125, 0.375, 0.2249], ["As", 0.375, 0.125, 0.2249], ["As", 0.125, 0.875, 0.2249], ["As", 0.375, 0.625, 0.2249], ["As", 0.625, 0.375, 0.2249], ["As", 0.875, 0.125, 0.2249], ["As", 0.625, 0.875, 0.2249], ["As", 0.875, 0.625, 0.2249], ["In", 0.0, 0.25, 0.1799], ["In", 0.25, 0.0, 0.1799], ["In", 0.0, 0.75, 0.1799], ["In", 0.25, 0.5, 0.1799], ["In", 0.5, 0.25, 0.1799], ["In", 0.75, 0.0, 0.1799], ["In", 0.5, 0.75, 0.1799], ["In", 0.75, 0.5, 0.1799], ["As", 0.125, 0.125, 0.1349], ["As", 0.375, 0.375, 0.1349], ["As", 0.125, 0.625, 0.1349], ["As", 0.375, 0.875, 0.1349], ["As", 0.625, 0.125, 0.1349], ["As", 0.875, 0.375, 0.1349], ["As", 0.625, 0.625, 0.1349], ["As", 0.875, 0.875, 0.1349], ["In", 0.9992, 0.0003, 0.0897], ["In", 0.2565, 0.2466, 0.0913], ["In", 0.0003, 0.4997, 0.0913], ["In", 0.2513, 0.7543, 0.0872], ["In", 0.4972, 0.9973, 0.0883], ["In", 0.7473, 0.2512, 0.0906], ["In", 0.5021, 0.5006, 0.0893], ["In", 0.7476, 0.7514, 0.0898], ["As", 0.131, 0.3745, 0.0478], ["As", 0.3674, 0.1221, 0.0437], ["As", 0.1197, 0.8805, 0.041], ["As", 0.3882, 0.6333, 0.0426], ["As", 0.6222, 0.3705, 0.0455], ["As", 0.8624, 0.1161, 0.047], ["As", 0.622, 0.8696, 0.0432], ["As", 0.8708, 0.6182, 0.0473], ["In", 0.9968, 0.2438, 0.0112], ["In", 0.2187, 0.0283, 0.9961], ["In", 0.9891, 0.7439, 0.0024], ["In", 0.2324, 0.5254, 0.0077], ["In", 0.5045, 0.234, 0.9993], ["In", 0.7146, 0.022, 0.9981], ["In", 0.5275, 0.7347, 0.9904], ["In", 0.7762, 0.4653, 0.004], ["O", 0.7547, 0.2347, 0.62], ["O", 0.9258, 0.3909, 0.633], ["O", 0.1453, 0.2141, 0.8315], ["O", 0.4635, 0.5367, 0.6825], ["Si", 0.6876, 0.1239, 0.7358], ["O", 0.0124, 0.4959, 0.5165], ["O", 0.0722, 0.1123, 0.975], ["Si", 0.3429, 0.1498, 0.6316], ["O", 0.5807, 0.3493, 0.6442], ["O", 0.798, 0.6044, 0.7882], ["Si", 0.4018, 0.9313, 0.7823], ["Si", 0.347, 0.6, 0.7681], ["O", 0.4461, 0.3499, 0.9619], ["O", 0.229, 0.1376, 0.655], ["O", 0.6148, 0.4294, 0.5754], ["Si", 0.9177, 0.4065, 0.5307], ["O", 0.5864, 0.7136, 0.8089], ["O", 0.1488, 0.7869, 0.8217], ["Si", 0.8225, 0.1229, 0.8869], ["O", 0.3498, 0.9159, 0.895], ["O", 0.8787, 0.3864, 0.906], ["Si", 0.974, 0.3946, 0.9379], ["Si", 0.0649, 0.2988, 0.8099], ["O", 0.2252, 0.5155, 0.5398], ["O", 0.3519, 0.8139, 0.6023], ["O", 0.3979, 0.3273, 0.46], ["Si", 0.0653, 0.9913, 0.5432], ["Si", 0.2649, 0.7614, 0.6314], ["O", 0.7343, 0.5126, 0.9501], ["O", 0.076, 0.7126, 0.8902], ["O", 0.6886, 0.0284, 0.6507], ["Hf", 0.9607, 0.442, 0.6918], ["Si", 0.5126, 0.4694, 0.7234], ["Hf", 0.6876, 0.5514, 0.8281], ["Si", 0.831, 0.8874, 0.8516], ["Si", 0.5874, 0.6414, 0.4991], ["Hf", 0.7574, 0.3962, 0.6099], ["O", 0.5422, 0.6529, 0.6096], ["O", 0.3699, 0.6828, 0.7314], ["O", 0.4861, 0.0916, 0.9084], ["O", 0.976, 0.7929, 0.5909], ["Si", 0.4121, 0.8218, 0.5119], ["O", 0.7098, 0.7654, 0.725], ["O", 0.5464, 0.877, 0.6115], ["O", 0.5945, 0.1666, 0.7652], ["Si", 0.1254, 0.902, 0.6802], ["Si", 0.5864, 0.3941, 0.5306], ["O", 0.5674, 0.4471, 0.8224], ["O", 0.9736, 0.2397, 0.7829], ["O", 0.3791, 0.6565, 0.8093], ["O", 0.411, 0.4188, 0.8736], ["Si", 0.1231, 0.4836, 0.7558], ["O", 0.5003, 0.7217, 0.5194], ["O", 0.6972, 0.1207, 0.9015], ["O", 0.0982, 0.0976, 0.8949], ["O", 0.2909, 0.7133, 0.9198], ["O", 0.7889, 0.4312, 0.8384], ["O", 0.6924, 0.7568, 0.6525], ["O", 0.0529, 0.2849, 0.9354], ["O", 0.879, 0.1113, 0.6685], ["O", 0.4777, 0.3159, 0.5297], ["O", 0.9044, 0.7567, 0.9517], ["Hf", 0.5202, 0.4957, 0.621], ["Si", 0.9846, 0.8415, 0.7381], ["Si", 0.0419, 0.745, 0.8464], ["O", 0.6307, 0.527, 0.727], ["Si", 0.0342, 0.1528, 0.9307], ["Hf", 0.6495, 0.8416, 0.7704], ["O", 0.7725, 0.9288, 0.9548], ["O", 0.8252, 0.4537, 0.5596], ["O", 0.1386, 0.8851, 0.5558], ["O", 0.6851, 0.9915, 0.732], ["O", 0.8473, 0.8986, 0.6341], ["O", 0.0545, 0.9493, 0.6415], ["O", 0.7053, 0.5188, 0.6436], ["Si", 0.9274, 0.6239, 0.7846], ["O", 0.3455, 0.1509, 0.5031], ["O", 0.3004, 0.1132, 0.8721], ["Si", 0.5057, 0.1495, 0.8005], ["O", 0.2386, 0.8563, 0.6631], ["Si", 0.5427, 0.2632, 0.6771], ["Si", 0.4066, 0.6628, 0.6869], ["Si", 0.9131, 0.246, 0.7407], ["O", 0.0791, 0.6848, 0.5357], ["O", 0.988, 0.6363, 0.8268], ["O", 0.2923, 0.7659, 0.5089], ["O", 0.6872, 0.7252, 0.9489], ["O", 0.6382, 0.1567, 0.9817], ["O", 0.1591, 0.0007, 0.829], ["O", 0.9414, 0.7335, 0.7595], ["Si", 0.9558, 0.9122, 0.6106], ["O", 0.4638, 0.7312, 0.8772], ["O", 0.6687, 0.5987, 0.8828], ["O", 0.9686, 0.004, 0.5761], ["O", 0.8902, 0.37, 0.4844], ["O", 0.7127, 0.6793, 0.5044], ["O", 0.1653, 0.7155, 0.6059], ["Si", 0.4985, 0.355, 0.8457], ["O", 0.036, 0.2038, 0.6188], ["O", 0.8103, 0.1627, 0.7456], ["O", 0.9527, 0.8417, 0.8438], ["O", 0.2718, 0.5058, 0.9474], ["O", 0.2743, 0.9032, 0.7728], ["Si", 0.4288, 0.9189, 0.5933], ["O", 0.849, 0.0142, 0.8627], ["Hf", 0.7266, 0.6199, 0.6917], ["O", 0.1238, 0.0105, 0.7058], ["O", 0.2191, 0.5683, 0.7675], ["O", 0.4124, 0.0635, 0.7873], ["O", 0.4529, 0.2661, 0.8135], ["O", 0.4329, 0.9164, 0.5453], ["O", 0.4568, 0.8271, 0.95], ["O", 0.1312, 0.658, 0.9853], ["O", 0.5448, 0.1624, 0.4759], ["O", 0.8621, 0.3637, 0.7272], ["Si", 0.0185, 0.3239, 0.6036], ["O", 0.9168, 0.3785, 0.9821], ["O", 0.7528, 0.8781, 0.8133], ["O", 0.6837, 0.3297, 0.5104], ["O", 0.3287, 0.2423, 0.5981], ["O", 0.8868, 0.9061, 0.7173], ["O", 0.5518, 0.5091, 0.5071], ["O", 0.4305, 0.8788, 0.4694], ["O", 0.2099, 0.2978, 0.526], ["O", 0.4253, 0.4955, 0.7578], ["O", 0.0065, 0.9757, 0.5015], ["O", 0.3072, 0.0677, 0.9491], ["Si", 0.1764, 0.1063, 0.856], ["Si", 0.467, 0.7404, 0.8297], ["Si", 0.5692, 0.7623, 0.6336], ["Si", 0.1596, 0.9018, 0.7977], ["O", 0.7827, 0.8183, 0.8888], ["Si", 0.3615, 0.0439, 0.907], ["O", 0.3874, 0.0333, 0.6114], ["O", 0.5093, 0.3395, 0.7149], ["O", 0.0127, 0.2392, 0.708], ["O", 0.5766, 0.637, 0.4504], ["Hf", 0.0652, 0.1268, 0.669], ["O", 0.9982, 0.3682, 0.8426], ["O", 0.997, 0.5268, 0.7626], ["O", 0.1554, 0.0895, 0.5425], ["O", 0.1385, 0.5938, 0.4706], ["O", 0.3855, 0.4676, 0.5971], ["O", 0.5731, 0.0985, 0.8375], ["O", 0.1566, 0.1573, 0.4688], ["Si", 0.6595, 0.6024, 0.9298], ["O", 0.1411, 0.3776, 0.7833], ["Hf", 0.1547, 0.6255, 0.9286], ["O", 0.5312, 0.5862, 0.9457], ["Si", 0.7608, 0.1371, 0.6516], ["Hf", 0.4192, 0.4681, 0.9287], ["O", 0.0478, 0.5002, 0.9334], ["O", 0.9037, 0.1323, 0.9253], ["O", 0.6593, 0.193, 0.6921], ["O", 0.5693, 0.2808, 0.8774], ["O", 0.4943, 0.7541, 0.6743], ["Hf", 0.7587, 0.9031, 0.6817], ["O", 0.1279, 0.397, 0.6057], ["O", 0.8422, 0.2256, 0.8578], ["O", 0.0672, 0.8014, 0.7028], ["Si", 0.8745, 0.3544, 0.8599], ["Si", 0.3897, 0.7965, 0.9108], ["Hf", 0.2632, 0.38, 0.5747], ["O", 0.3093, 0.6563, 0.6556], ["O", 0.4984, 0.8867, 0.7541], ["Si", 0.1267, 0.5722, 0.5186], ["Si", 0.4451, 0.2364, 0.4928], ["O", 0.4453, 0.1849, 0.6627], ["O", 0.0533, 0.9124, 0.77], ["O", 0.8782, 0.5788, 0.6923], ["Si", 0.7916, 0.811, 0.9366], ["O", 0.4332, 0.8672, 0.8228], ["Si", 0.0931, 0.7683, 0.5712], ["Si", 0.5806, 0.1483, 0.8821], ["O", 0.9748, 0.3139, 0.5579], ["O", 0.1146, 0.4571, 0.7092], ["Si", 0.214, 0.1731, 0.513]]}, "definitions": "The barrier for holes is the channel's valence edge less the insulator's, and that for electrons is the insulator's conduction edge less the channel's. By our own rule, the glass's valence edge passes over one filled level for every 20 anions, which in oxides usually puts it 0.2 to 0.7 eV under the highest, and with nitrogen can put it further. Its conduction edge passes over up to as many empty levels that are spread over fewer than ten atoms.", "run_times": ["r²SCAN and HSE06 on the channel's crystal in our DFT code (8 atoms): 52 s on 16 vCPUs (AMD EPYC).", "melt, quench and vibrations of the glass with PET-MAD, 6 runs (105 atoms): 878 to 936 s each on 4 vCPUs (Intel Xeon).", "r²SCAN relaxation of the glass in our DFT code, 6 runs (105 atoms): 92 to 231 s each on 16 vCPUs (AMD EPYC, Intel Xeon).", "levels of the glass in our DFT code, once with HSE06 and twice with dielectric-dependent PBE0, 6 runs (105 atoms): 227 to 608 s each on 16 vCPUs (AMD EPYC, Intel Xeon).", "melt and quench of the insulator on the channel with PET-MAD, 10 runs (265 atoms): 1,218 to 4,780 s each on 16 vCPUs (AMD EPYC).", "r²SCAN relaxation of the stack in our DFT code, 10 runs (265 atoms): 267 to 689 s each on 16 vCPUs (AMD EPYC, Intel Xeon)."]}